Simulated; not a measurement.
{"formula": "AgCuF5", "space_group": "P-1", "property": "effective masses", "method": {"name": "r²SCAN without spin–orbit coupling or phonons, as the bare bands' conductivity masses, averaged over each edge's carriers at 300 K", "program": "The DFT code and BoltzTraP2 26.3.1", "known_error": "We have no test on magnets, whose masses depend strongly on the functional."}, "notes": ["A carrier's mass is the harmonic mean over directions.", "The distance to the next band is the least at one k-point, among the states within 0.1 eV of the edge.", "The moments are held in their order, which a real crystal may have lost at 300 K. Another order, even of nearly the same energy, can halve or double a heavy mass.", "The remaining notes are on the crystal's structure and ground state.", "r²SCAN can choose the wrong magnetic order, or give one to a crystal that really has none."], "caution": "Some of these results are doubtful; see the notes after them.", "values": {"electron_mass_mₑ": 2.5, "electron_masses_by_direction_mₑ": {"at 10° from a": 1.3, "at 22° from [110]": 4.3, "at 15° from the normal to the ab plane": 6.1}, "electron_density_of_states_mass_mₑ": 11, "effective_density_of_conduction_states_at_300_K_per_cm3": 9.4e+20, "distance_to_the_next_conduction_band_of_its_spin_eV": 0.02, "hole_mass_mₑ": 0.83, "hole_masses_by_direction_mₑ": {"at 4° from [01−1]": 0.32, "at 8° from [011]": 2.5, "at 8° from the normal to the bc plane": 14}, "hole_density_of_states_mass_mₑ": 2.9, "effective_density_of_valence_states_at_300_K_per_cm3": 1.2e+20, "distance_to_the_next_valence_band_of_its_spin_eV": 0.54}, "structure": {"cell": {"a": 3.766, "b": 5.315, "c": 5.154, "alpha": 93.9, "beta": 108.16, "gamma": 106.84}, "sites": [["Ag", "1a", 0, 0, 0], ["Cu", "1g", 0, 0.5, 0.5], ["F", "1h", 0.5, 0.5, 0.5], ["F", "2i", 0.0571, 0.3182, 0.8036], ["F", "2i", 0.2409, 0.8298, 0.7485]], "relaxed_in": "r²SCAN", "starting_structure": "a calculated one, made by putting other elements into a structure from the Materials Project or the Crystallography Open Database and relaxing it with the learned potential PET-OMat"}, "ground_state": {"method": "r²SCAN", "program": "dft", "energy_above_hull_meV_per_atom": 0, "magnetic_order": "antiferromagnetic"}, "notes_on_the_results": {"notes": ["The gap of these bands, 0.67 eV, is well under HSE06's, 2.05, but HSE06 can overstate the gaps of such compounds, so either may be the nearer.", "The magnetic cell is twice as large as the crystal's primitive cell. That folds the bands, so the next band can be the same one, brought from another wavevector.", "The remaining notes are on the crystal's structure and ground state.", "Without a U, the gap in r²SCAN of a compound with moments on an open d shell can be several times too narrow."]}, "run_times": {"this_property": ["r²SCAN single point with band energies, 5 runs (14 atoms, 245 k-points, spin-polarised): from 24 s (bands at 270 k-points) to 42 s (bands at 320 k-points) on 16 vCPUs (AMD EPYC), summing to 2.6 min.", "BoltzTraP2, band interpolation and Boltzmann transport (14 atoms, 8 bands, 700 irreducible k-points): 17 s on 4 vCPUs (AMD EPYC).", "Together these used 43 vCPU-minutes."]}}